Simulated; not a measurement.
{"formula": "MgAg6Au5", "space_group": "C2/m", "property": "plasma frequency and Fermi velocity", "method": {"name": "r²SCAN", "program": "The DFT code and BoltzTraP2 26.3.1", "known_error": "In our tests on 28 metals, its plasma frequencies missed the measured ones by 13% in the median and were mostly too high, most of all in the magnets Fe and FeSn, at 1.7 and 2.6 times the measured."}, "notes": ["BoltzTraP2 interpolated the bands from 6354 irreducible k-points. The sums over the Fermi surface are at 300 K, without spin–orbit coupling. The plasma frequency is Drude's, unscreened. All electrons are taken to have one mean free path λ, which isn't calculated. Correlations that make electrons heavier are left out."], "values": {"plasma_frequency_eV": 7.06, "rms_fermi_velocity_1e5_m_per_s": 11.0, "resistivity_times_mean_free_path_1e-16_ohm_m2": 11.3, "lowest_plasma_frequency_eV": 6.67, "highest_plasma_frequency_eV": 7.59, "resistivity_times_mean_free_path_along_best_axis_1e-16_ohm_m2": 10.0, "resistivity_times_mean_free_path_along_worst_axis_1e-16_ohm_m2": 12.7}, "structure": {"cell": {"a": 9.734, "b": 8.668, "c": 5.017, "beta": 100.27}, "sites": [["Mg", "2a", 0, 0, 0], ["Ag", "4i", 0.2527, 0, 0.7511], ["Ag", "8j", 0.2486, 0.3336, 0.7503], ["Au", "2d", 0, 0.5, 0.5], ["Au", "4g", 0, 0.3272, 0], ["Au", "4h", 0, 0.1626, 0.5]], "relaxed_in": "r²SCAN", "starting_structure": "a calculated one from the Alexandria database"}, "ground_state": {"method": "r²SCAN", "program": "dft", "energy_above_hull_meV_per_atom": 36, "magnetic_order": "none"}, "notes_on_the_results": {"notes": ["The plasma frequency is 7.59 eV at 5° from the normal to the ab plane, 6.88 along b and 6.67 at 5° from a, with a root mean square of 7.06. On their own k-mesh, these sums have 0.27 states per eV and atom at the Fermi level.", "The resistivity times λ is 10.0 × 10⁻¹⁶ Ω m² at 4° from c, 11.5 along b and 12.7 at 4° from the normal to the bc plane, with a harmonic mean of 11.3."]}, "run_times": {"this_property": ["r²SCAN single point with band energies, 22 runs (12 atoms, 216 k-points): from 9 s (bands at 115 k-points) to 1.7 min (bands at 636 k-points) on 16 vCPUs, summing to 12 min.", "BoltzTraP2, band interpolation and Boltzmann transport, 4 runs (12 atoms): from 11 s (5 bands, 115 irreducible k-points) to 29 s (6 bands, 2,211 irreducible k-points) on 4 vCPUs (AMD EPYC), summing to 66 s.", "BoltzTraP2, band interpolation and Boltzmann transport (12 atoms, 6 bands, 6,354 irreducible k-points): 2.8 min on 32 vCPUs (AMD EPYC).", "Together these used 4.8 vCPU-hours."]}}